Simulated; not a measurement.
{"title": "The resistivity that dilute Cl adds to Cu3Al", "method": "Plane-wave PAW DFT in our DFT code, at 570 eV with a Fermi–Dirac smearing of 0.1 eV. In a small cell of 64 sites, r²SCAN relaxed each defect from one or more shaken starts with no symmetry, and the lowest end was searched for lower electronic and magnetic states in each functional but LAK, which is run without spin, and only where r²SCAN finds no moment. A moment that gains under 0.01 eV is dropped. That form, and up to two within 0.2 eV of it, were then relaxed with their symmetry held in a large cell of 192 sites at the crystal's own lattice, which chose between them. The resistivity is that of a lone defect in the infinite metal, to all orders in the large cell's self-consistent potential (on 4×4×4 k-points), and is averaged over its equivalent sites and orientations. One at.% is one defect for each 100 of the crystal's atoms. PBEsol, RPBE and LAK take the same structure, scaled to their own volume of the crystal. It's the cold, dilute limit, with no phonons, clusters or Kondo effect, and with no spin–orbit coupling unless that is named.", "our tests": "In our r²SCAN tests on about ten symmetric defects in six good metals, a denser mesh or a smearing of 0.04 eV changed the resistivity by at most 2%, and a cell of half the size by at most 4% (or 5% for one very weak scatterer). On 28 impurities' places, about twice as many fresh starts of the same kinds found nothing lower by more than about 0.01 eV, but other kinds of start often did. The functionals' spread is no bound on the error. Every guest between the sites also had a separate search, which began with it in a host atom's place. That found a lower form for about one in twelve, all in compounds, and their records give that form or tell of it. About half of all the guests between the sites also had a wider search in VASP, which led to a form lower than ours for about 4% of them, so some of the rest probably have one too. Where H, B, C, N, O, F, P, S, Cl or Ar stands for a host atom, it was also searched from farther off that site. That found a lower form or pair at about one site in five, as their records say. Other guests had that search only in a few roomy hosts. About 600 of the searched sites also had a wider search in VASP, which led to a still lower form or pair at about 4% of them, so some of the rest probably have one too.", "lab check": "This method passed its lab check on elemental metals. The main method differed from the measured residual resistivities of 67 solutes and vacancies, in 12 elemental metals, by 30% on average, where our limit for passing is 35%. The 6 vacancies were off by a factor of 1.6 on average (5 too high), and the 12 solutes in cobalt by a factor of 1.6 on average (11 too low). The worst was a magnetic solute, too low by a factor of 4.9 in r²SCAN, but within a quarter in three other functionals. The main method differed from 6 less certain values, among them Ru's only two, by a factor of 2.3 on average. We found no measurement for Rh, Ir or a compound.", "host": {"formula": "Cu3Al", "structure": "space group Pmmn", "space group": "Pmmn (59)", "a, b and c in r²SCAN, Å": [4.187, 5.14, 4.477]}, "defects": [{"defect": "Cl between the sites", "the added resistivity in the dilute limit, in µΩ·cm per at.%, as a mean over directions": {"r²SCAN": 15.2, "PBEsol": 15.0, "RPBE": 14.1, "LAK": 15.1}, "the methods' range, as % of their mean": 7, "that resistivity along each axis, in r²SCAN": {"a": 11.0, "b": 18.0, "c": 16.5}, "that resistivity from the small cell, in r²SCAN": {"relaxed": 14.7}, "the relaxed defect, in r²SCAN": {"nearest atoms' distances from it, Å (and those of their sites in the perfect crystal)": ["2 Cu at 2.12 (1.44)", "1 Al at 2.18 (1.61)", "1 Cu at 2.33 (2.09)", "1 Cu at 2.33 (2.10)"], "largest move of a host atom, Å": 0.69, "swelling of the crystal at a fixed number of sites, Å³, from the stress": 30.2, "Bader charge, e": -0.83, "host atoms' median Bader charges, e": {"Al": 1.71}}, "search": {"starts": 5, "of which ended in this form": 1, "next lowest ends, in r²SCAN": [{"eV higher, in the large cell": 0.25, "nearest atoms": {"Cu": 5, "Al": 1}, "shortest distance, Å": 2.17}, {"eV higher, in the large cell": 0.43, "nearest atoms": {"Cu": 4, "Al": 2}, "shortest distance, Å": 2.15}, {"eV higher, in the small cell": 0.17, "nearest atoms": {"Cu": 4, "Al": 1}, "shortest distance, Å": 2.09}]}, "doubts": ["Some of these results are doubtful; see the notes after them."], "notes_on_the_results": {"doubts": ["A host atom has moved 0.69 Å from its site, so the name says only how the defect began, and the method is less reliable for it.", "Its r²SCAN energy of formation is about 0.5 eV lower than in the small cell, and so may not have converged."]}}, {"defect": "Cl on the Al site", "the added resistivity in the dilute limit, in µΩ·cm per at.%, as a mean over directions": {"r²SCAN": 14.4, "PBEsol": 14.0, "RPBE": 13.5, "LAK": 14.6}, "the methods' range, as % of their mean": 8, "that resistivity along each axis, in r²SCAN": {"a": 11.6, "b": 16.2, "c": 15.4}, "that resistivity from the small cell, in r²SCAN": {"relaxed": 14.4, "with the host's atoms left on their sites": 14.1}, "the relaxed defect, in r²SCAN": {"nearest atoms' distances from it, Å (and those of their sites in the perfect crystal)": ["2 Cu at 2.55 (2.47)", "4 Cu at 2.62 (2.54)", "2 Cu at 2.65 (2.57)", "2 Cu at 2.73 (2.65)", "2 Cu at 2.77 (2.70)"], "largest move of a host atom, Å": 0.09, "distance from the site's middle, Å": 0.13, "swelling of the crystal at a fixed number of sites, Å³, from the stress": 7.9, "Bader charge, e": -0.6, "host atoms' median Bader charges, e": {"Al": 1.7}}, "search": {"starts": 2, "of which ended in this form": 2}}, {"defect": "Cl on the Cu site 2b", "the added resistivity in the dilute limit, in µΩ·cm per at.%, as a mean over directions": {"r²SCAN": 15.5, "PBEsol": 15.2, "RPBE": 14.3, "LAK": 15.5}, "the methods' range, as % of their mean": 8, "that resistivity along each axis, in r²SCAN": {"a": 12.0, "b": 17.6, "c": 16.9}, "that resistivity from the small cell, in r²SCAN": {"relaxed": 15.4, "with the host's atoms left on their sites": 15.5}, "the relaxed defect, in r²SCAN": {"nearest atoms' distances from it, Å (and those of their sites in the perfect crystal)": ["2 Cu at 2.47 (2.34)", "4 Cu at 2.61 (2.51)", "2 Al at 2.73 (2.59)", "2 Al at 2.85 (2.73)", "2 Cu at 2.90 (2.83)"], "largest move of a host atom, Å": 0.15, "distance from the site's middle, Å": 0.27, "swelling of the crystal at a fixed number of sites, Å³, from the stress": 11.2, "Bader charge, e": -0.78, "host atoms' median Bader charges, e": {"Al": 1.7}}, "search": {"starts": 2, "of which ended in this form": 2}}, {"defect": "Cl on the Cu site 4e", "the added resistivity in the dilute limit, in µΩ·cm per at.%, as a mean over directions": {"r²SCAN": 15.8, "PBEsol": 15.5, "RPBE": 14.5, "LAK": 15.8}, "the methods' range, as % of their mean": 8, "that resistivity along each axis, in r²SCAN": {"a": 11.8, "b": 17.8, "c": 17.8}, "that resistivity from the small cell, in r²SCAN": {"relaxed": 15.6, "with the host's atoms left on their sites": 15.6}, "the relaxed defect, in r²SCAN": {"nearest atoms' distances from it, Å (and those of their sites in the perfect crystal)": ["1 Al at 2.44 (2.23)", "1 Cu at 2.49 (2.36)", "2 Cu at 2.54 (2.42)", "1 Cu at 2.57 (2.47)", "2 Cu at 2.65 (2.56)", "1 Al at 2.87 (2.73)", "2 Al at 2.89 (2.78)", "1 Cu at 2.89 (2.81)", "1 Cu at 3.01 (2.94)"], "largest move of a host atom, Å": 0.21, "distance from the site's middle, Å": 0.36, "swelling of the crystal at a fixed number of sites, Å³, from the stress": 11.2, "Bader charge, e": -0.83, "host atoms' median Bader charges, e": {"Al": 1.7}}, "search": {"starts": 2, "of which ended in this form": 2}}], "where it sits": {"about": "Each place's energy over the lowest one's, in eV, with any host atom that it replaces returned to the crystal. Vibrations are left out, and this doesn't say how much dissolves. The energies depend on the host's chemical potentials, and are given at the two outer bounds, where one of its own point defects costs nothing. A compound that forms a second phase first can stop an eV or more short of either. A functional is left out if those defects lack it, or if in it they would form by themselves. A place that is lowest at both bounds is lowest at any composition, and otherwise these don't settle it.", "at the bound that is rich in Cu": {"between the sites": {"r²SCAN": 2.32, "PBEsol": 2.21, "RPBE": 2.03}, "on the Al site": {"r²SCAN": 0.0, "PBEsol": 0.0, "RPBE": 0.0}, "on the Cu site 2b": {"r²SCAN": 0.57, "PBEsol": 0.36, "RPBE": 0.42}, "on the Cu site 4e": {"r²SCAN": 0.57, "PBEsol": 0.38, "RPBE": 0.43}}, "at the bound that is rich in Al": {"between the sites": {"r²SCAN": 1.94, "PBEsol": 2.05, "RPBE": 1.77}, "on the Al site": {"r²SCAN": 0.17, "PBEsol": 0.43, "RPBE": 0.23}, "on the Cu site 2b": {"r²SCAN": 0.0, "PBEsol": 0.0, "RPBE": 0.0}, "on the Cu site 4e": {"r²SCAN": 0.0, "PBEsol": 0.02, "RPBE": 0.01}}, "halfway between those": {"between the sites": {"r²SCAN": 2.05, "PBEsol": 1.95, "RPBE": 1.78}, "on the Al site": {"r²SCAN": 0.0, "PBEsol": 0.03, "RPBE": 0.0}, "on the Cu site 2b": {"r²SCAN": 0.2, "PBEsol": 0.0, "RPBE": 0.1}, "on the Cu site 4e": {"r²SCAN": 0.2, "PBEsol": 0.02, "RPBE": 0.11}}}, "series": ["The resistivity of Cl between the sites in conductors for wiring", "The resistivity of foreign atoms between the sites of Cu3Al", "The resistivity of Cl in place of an atom in conductors for wiring", "The resistivity of foreign atoms on the Al site of Cu3Al", "The resistivity of foreign atoms on the Cu site 2b of Cu3Al", "The resistivity of foreign atoms on the Cu site 4e of Cu3Al"], "structures, in r²SCAN": {"crystal": {"primitive vectors, Å": [[-4.1871, 0.0, 0.0], [0.0, 0.0, -4.4774], [0.0, -5.1395, 0.0]], "atoms, Å": ["Al 0 0 -1.4999", "Al -2.0935 -2.5698 -2.9775", "Cu 0 -2.5698 -1.4883", "Cu -2.0935 0 -2.9892", "Cu 0 -3.8501 -3.7419", "Cu 0 -1.2894 -3.7419", "Cu -2.0935 -3.8592 -0.7356", "Cu -2.0935 -1.2803 -0.7356"], "supercell, in primitive vectors": [[0, 2, 2], [0, -2, 2], [3, -2, 0]]}, "Cl between the sites": {"place in the crystal, Å": [0.006, 0.0, -3.107], "nearest atoms, from there": ["Cl 0 0 0", "Cu -0.009 -1.903 -0.945", "Cu -0.009 1.903 -0.945", "Al -0.009 0 2.179", "Cu 2.322 0 0.162", "Cu -2.329 0 0.162", "Al -0.007 0 -2.976", "Cu -0.007 -2.625 1.65", "Cu -0.007 2.625 1.65", "Cu 2.121 -1.282 -2.149", "Cu 2.121 1.282 -2.149", "Cu -2.134 1.282 -2.149", "Cu -2.134 -1.282 -2.149", "Al 2.126 2.642 0.173", "Al 2.126 -2.642 0.173", "Al -2.14 -2.642 0.174", "Al -2.14 2.642 0.174", "Cu 2.11 1.323 2.393", "Cu 2.11 -1.323 2.393", "Cu -2.123 -1.323 2.393", "Cu -2.123 1.323 2.393", "Cu -0.006 2.622 -3.087", "Cu -0.006 -2.622 -3.087", "Cu -0.006 -4.119 -0.592", "Cu -0.006 4.119 -0.592", "Cu -0.006 1.438 3.979", "Cu -0.006 -1.438 3.979"]}, "Cl on the Al site": {"place in the crystal, Å": [0.0, 0.0, -1.5], "nearest atoms, from there": ["Cl 0 0 0.128", "Cu 0 -2.643 0.007", "Cu 0 2.643 0.007", "Cu -2.158 0 -1.537", "Cu 2.158 0 -1.537", "Cu 0 -1.324 -2.302", "Cu 0 1.324 -2.302", "Cu -2.168 -1.322 0.784", "Cu -2.168 1.322 0.784", "Cu 2.168 1.322 0.784", "Cu 2.168 -1.322 0.784", "Cu 0 1.333 2.306", "Cu 0 -1.333 2.306", "Al -2.101 -2.581 -1.488", "Al -2.101 2.581 -1.488", "Al 2.101 2.581 -1.488", "Al 2.101 -2.581 -1.488", "Cu -2.099 0 2.994", "Cu 2.099 0 2.994", "Al -4.221 0 -0.001", "Al 4.221 0 -0.001", "Cu -2.093 1.283 -3.719", "Cu -2.093 -1.283 -3.719", "Cu 2.093 -1.283 -3.719", "Cu 2.093 1.283 -3.719"]}, "Cl on the Cu site 2b": {"place in the crystal, Å": [0.0, -2.57, -1.488], "nearest atoms, from there": ["Cl 0 0 0.271", "Cu 0 -1.317 -2.315", "Cu 0 1.317 -2.315", "Cu -2.176 -1.358 0.774", "Cu -2.176 1.358 0.774", "Cu 2.176 -1.358 0.774", "Cu 2.176 1.358 0.774", "Al -2.185 0 -1.563", "Al 2.185 0 -1.563", "Cu 0 -1.353 2.334", "Cu 0 1.353 2.334", "Al 0 2.713 -0.067", "Al 0 -2.713 -0.067", "Cu -2.086 2.539 -1.496", "Cu -2.086 -2.539 -1.496", "Cu 2.086 -2.539 -1.496", "Cu 2.086 2.539 -1.496", "Al -2.126 0 3.027", "Al 2.126 0 3.027", "Cu -4.19 0 -0.005", "Cu 4.19 0 -0.005", "Cu 0 -3.868 2.207", "Cu 0 3.868 2.207"]}, "Cl on the Cu site 4e": {"place in the crystal, Å": [0.0, -3.85, -3.742], "nearest atoms, from there": ["Cl 0 -0.234 -0.271", "Cu 0 2.641 0.028", "Cu 0 1.316 2.313", "Cu 0 1.35 -2.295", "Cu -2.168 -1.327 0.802", "Cu 2.168 -1.327 0.802", "Al -2.17 1.342 0.806", "Al 2.17 1.342 0.806", "Cu -2.198 -0.009 -1.53", "Cu 2.198 -0.009 -1.53", "Cu 0 -2.711 0.004", "Al 0 -1.313 2.384", "Al 0 -1.431 -2.395", "Cu -2.086 2.562 -1.45", "Cu 2.086 2.562 -1.45", "Cu -2.08 0 2.973", "Cu 2.08 0 2.973", "Cu -2.116 -2.591 -1.478", "Cu 2.116 -2.591 -1.478", "Cu -4.192 0.006 0.005", "Cu 4.192 0.006 0.005", "Al 0 3.868 -2.225", "Cu -2.091 3.874 0.757", "Cu 0 -3.855 2.254", "Cu 2.091 3.874 0.757"]}}, "run_times": ["r²SCAN relaxation of the perfect crystal in our DFT code (8 atoms): 49 s on 8 vCPUs (AMD EPYC).", "r²SCAN relaxations from several starts, without symmetry, in our DFT code, 4 runs (64 to 65 atoms): 527 to 3,512 s each on 16 vCPUs (AMD EPYC, AMD EPYC 9755, Intel Xeon).", "r²SCAN relaxation in our DFT code, 5 runs (192 to 193 atoms): 426 to 718 s each on 16 vCPUs (Intel Xeon, Intel Xeon 6975P-C).", "r²SCAN relaxation in our DFT code, in which at least one calculation stopped for want of memory: 1,028 s on 16 vCPUs (Intel Xeon 6975P-C).", "r²SCAN relaxation in our DFT code (193 atoms): 32 s on one H100.", "r²SCAN search for lower electronic states in our DFT code, 4 runs (64 to 65 atoms): 340 to 772 s each on 16 vCPUs (AMD EPYC, Intel Xeon, Intel Xeon Platinum 8488C).", "PBEsol stresses of the perfect crystal, for its volume, in our DFT code (8 atoms): 100 s on 8 vCPUs (AMD EPYC).", "PBEsol search for lower electronic states in our DFT code, 4 runs (64 to 65 atoms): 252 to 510 s each on 16 vCPUs (AMD EPYC 9755, Intel Xeon, Intel Xeon Platinum 8488C).", "RPBE stresses of the perfect crystal, for its volume, in our DFT code (8 atoms): 96 s on 8 vCPUs (AMD EPYC).", "RPBE search for lower electronic states in our DFT code, 4 runs (64 to 65 atoms): 252 to 432 s each on 16 vCPUs (Intel Xeon, Intel Xeon 6975P-C).", "r²SCAN residual resistivity in our DFT code, in which at least one calculation stopped for want of memory, 2 runs: 437 to 471 s each on 16 vCPUs (AMD EPYC, AMD EPYC 9755).", "r²SCAN residual resistivity in our DFT code, 2 runs (192 to 193 atoms): 37 to 51 s each on one H100.", "PBEsol residual resistivity in our DFT code, in which at least one calculation stopped for want of memory, 2 runs: 486 to 1,027 s each on 16 vCPUs (AMD EPYC 9755, Intel Xeon 6975P-C).", "PBEsol residual resistivity in our DFT code, 2 runs (192 to 193 atoms): 30 to 31 s each on one H100.", "RPBE residual resistivity in our DFT code, in which at least one calculation stopped for want of memory, 4 runs: 103 to 977 s each on 16 vCPUs (AMD EPYC 9755, AMD EPYC 9R45, Intel Xeon, Intel Xeon 6975P-C).", "RPBE residual resistivity in our DFT code, 4 runs (192 to 193 atoms): 24 to 33 s each on one H100.", "LAK stresses of the perfect crystal, for its volume, in our DFT code (8 atoms): 55 s on 8 vCPUs (AMD EPYC).", "LAK residual resistivity in our DFT code, in which at least one calculation stopped for want of memory, 2 runs: 218 to 246 s each on 16 vCPUs (AMD EPYC 9755, Intel Xeon).", "LAK residual resistivity in our DFT code, 2 runs (192 to 193 atoms): 40 to 43 s each on one H100.", "r²SCAN residual resistivity in our DFT code, 9 runs (64 to 192 atoms): 91 to 1,484 s each on 16 vCPUs (AMD EPYC, AMD EPYC 9755, Intel Xeon, Intel Xeon 6975P-C, Intel Xeon Platinum 8488C).", "r²SCAN single point on the perfect supercell in our DFT code, 2 runs (64 to 192 atoms): 45 to 227 s each on 16 vCPUs (AMD EPYC, Intel Xeon).", "PBEsol single point on the perfect supercell in our DFT code (192 atoms): 98 s on 16 vCPUs (AMD EPYC).", "RPBE single point on the perfect supercell in our DFT code (192 atoms): 155 s on 16 vCPUs (AMD EPYC).", "r²SCAN stresses of the perfect crystal, for its volume, in our DFT code (8 atoms): 63 s on 8 vCPUs (Intel Xeon).", "PBEsol residual resistivity in our DFT code, 2 runs (192 atoms): 345 to 693 s each on 16 vCPUs (AMD EPYC, Intel Xeon 6975P-C).", "LAK residual resistivity in our DFT code, 2 runs (192 atoms): 810 to 1,063 s each on 16 vCPUs (Intel Xeon 6975P-C)."]}